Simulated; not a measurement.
{"formula": "YGaAl2", "space_group": "Cmcm", "property": "orbital make-up of the electronic states", "method": {"name": "r²SCAN, with Löwdin's projections of the states", "program": "our DFT code", "known_error": "In our tests on 61 crystals, our DFT code and VASP agreed within 0.05 eV on a centre and 1 point on a share nine times in ten, but another choice of orbitals often changes a share by 10 to 60% of itself, and typically moves a centre by 0.1 eV, or by 0.3 for an early metal's d and 0.7 for a metal's p."}, "notes": ["Our DFT code projects the states on free atoms' orbitals, made orthogonal by Löwdin's method, and our own script averages over energy, so counts and shares are approximate.", "A shell's centre is the mean energy of the middle 80% of its filled states, over all its element's atoms, and its marks are the means around their 10% and 90% points. Its count includes its share of the bonds, so a formally empty shell has one too.", "Energies are from the Fermi level, and states are counted down to −17 eV. A shell may have gaps between its marks, so its centre is a mean and needn't be a level. Weight in a distant band can pull a mark far out, and the centre too.", "Densities of states are of both spins, and are converged to about 5%, except beside narrow peaks and in dips. Those at the Fermi level are averaged over about 0.1 eV, so beside a steep edge they take in its tail.", "The rest of the states lies in shells that aren't named, such as most elements' outer s, or in no orbital, as between the atoms. Most metals' empty p shells aren't projected on, so their neighbours' counts and shares take in part of that weight.", "The d shell of Y is wide enough to take in part of the neighbours' states, so its weight in the filled states and at the Fermi level can be too high."], "caution": "The crystal's structure or ground state is in some doubt; see the notes after the results.", "values": {"filled_shells": {"Y 4d": {"electrons_per_atom": 2.3, "centre_eV": -1.94, "lower_mark_eV": -5.8, "upper_mark_eV": -0.2}, "Ga 4s": {"electrons_per_atom": 1.1, "centre_eV": -6.18, "lower_mark_eV": -9.0, "upper_mark_eV": -2.1}, "Ga 4p": {"electrons_per_atom": 2.2, "centre_eV": -2.82, "lower_mark_eV": -6.3, "upper_mark_eV": -0.8}, "Al 3p": {"electrons_per_atom": 2.1, "centre_eV": -2.95, "lower_mark_eV": -7.5, "upper_mark_eV": -0.4}}, "states_at_the_fermi_level_per_eV_per_atom": 0.61, "mean_states_per_eV_per_atom_in_ranges_from_the_fermi_level": {"−1.5 to 0 eV": 0.55, "−0.3 to 0 eV": 0.6, "0 to 0.3 eV": 0.48, "0 to 1.5 eV": 0.31}, "shares_at_the_fermi_level_percent": {"Y 4d": 45, "Al 3p": 39, "Ga 4p": 8, "Ga 4s": 2, "the rest": 6}, "states_at_the_fermi_level_per_eV_per_atom_of_its_element": {"Y 4d": 1.09, "Ga 4s": 0.041, "Ga 4p": 0.2, "Al 3p": 0.48}}, "structure": {"cell": {"a": 5.754, "b": 9.95, "c": 5.734}, "sites": [["Y", "4c", 0, 0.2503, 0.25], ["Ga", "4c", 0, 0.667, 0.25], ["Al", "8e", 0.2358, 0, 0]], "relaxed_in": "r²SCAN", "starting_structure": "a calculated one from the Alexandria database"}, "ground_state": {"method": "r²SCAN", "program": "our DFT code", "energy_above_hull_meV_per_atom": 129, "magnetic_order": "none"}, "notes_on_the_results": {"notes": ["Within 1.5 eV of the Fermi level the density of states, per eV and atom and averaged over about 0.1 eV, is highest (0.63) at −0.05 eV. It stays above half of that from −2.78 to +0.38 eV, which reaches beyond those 1.5 eV. Within 1.5 eV of the Fermi level it is lowest (0.23) at +1.05 eV.", "The remaining notes are on the crystal's structure and ground state.", "Another structure of this formula, one from Alexandria in space group P4/mmm, lies 67 meV per atom below the crystal."]}, "run_times": {"this_property": ["Our DFT code, r²SCAN single point with density of states (8 atoms, 294 k-points, 2,028-point k-mesh for the density of states): 25 s on 16 vCPUs (Intel Xeon)."]}}